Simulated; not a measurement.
{"formula": "V2Co3Rh3", "space_group": "Pmmm", "property": "magnetic ordering temperature, exchange couplings and magnons", "method": {"name": "r²SCAN linear response, with a classical Monte Carlo", "program": "The DFT code and UppASD 6.0.2"}, "notes": ["The spins are turned slightly, with all the electrons free to relax, and the energy is mapped on E = −Σ J e·e over pairs of unit vectors, so a positive J favours parallel spins.", "The Curie–Weiss temperature is much rougher than an ordering temperature, and can have the wrong sign where couplings compete.", "A coupling's neighbours are the number of such pairs that an atom of its first site has, on average.", "An element's sites are numbered as they come in the structure.", "The remaining notes are on the crystal's structure and ground state.", "r²SCAN puts the magnetic metals Cr, Fe and Co too low in energy beside many of their compounds, so one that has been made can seem unstable, most of all where that element is among its competing phases.", "r²SCAN can give a metal moments that are too large, or that the real one lacks, and can choose the wrong order."], "caution": "Some of these results are doubtful; see the notes after them.", "values": {"curie_temperature_K": 901, "mean_field_temperature_K": 1140, "curie_weiss_temperature_K": -516, "model_keeps_the_order": true, "magnon_bandwidth_meV": 743, "spin_wave_stiffness_meV_Å2": 1380, "exchange_stiffness_pJ_per_m": 19, "mean_spins_with_what_they_induce_μB": {"V": 0.85, "Co1": 1.44, "Co2": 1.64, "Co3": 1.98}, "chief_couplings": [{"pair": "Co1–Co2", "distance_Å": 2.57, "neighbours": 4, "spins": "parallel", "J_meV": 31.5}, {"pair": "V–Co1", "distance_Å": 2.58, "neighbours": 2, "spins": "opposed", "J_meV": -28.8}, {"pair": "V–Co2", "distance_Å": 2.61, "neighbours": 2, "spins": "opposed", "J_meV": -32.9}, {"pair": "V–Co2", "distance_Å": 4.44, "neighbours": 4, "spins": "opposed", "J_meV": -8.2}, {"pair": "V–Co3", "distance_Å": 2.66, "neighbours": 2, "spins": "opposed", "J_meV": -29.9}, {"pair": "V–Co3", "distance_Å": 4.47, "neighbours": 4, "spins": "opposed", "J_meV": -10.9}, {"pair": "V–V", "distance_Å": 3.6, "neighbours": 2, "spins": "parallel", "J_meV": -8.0}, {"pair": "Co1–Co1", "distance_Å": 3.6, "neighbours": 2, "spins": "parallel", "J_meV": -7.6}, {"pair": "Co3–Co3", "distance_Å": 3.6, "neighbours": 2, "spins": "parallel", "J_meV": 28.2}]}, "structure": {"cell": {"a": 3.598, "b": 3.683, "c": 7.537}, "sites": [["V", "2q", 0, 0, 0.2453], ["Co", "1b", 0.5, 0, 0], ["Co", "1e", 0, 0.5, 0], ["Co", "1g", 0, 0.5, 0.5], ["Rh", "1d", 0.5, 0, 0.5], ["Rh", "2t", 0.5, 0.5, 0.2415]], "relaxed_in": "r²SCAN", "starting_structure": "a calculated one from the Alexandria database"}, "ground_state": {"method": "r²SCAN", "program": "dft", "energy_above_hull_meV_per_atom": 38, "magnetic_order": "ferrimagnetic"}, "notes_on_the_results": {"notes": ["In this calculation it is a metal. The moments on Rh1 (0.37 μB) and Rh2 (0.19 μB) count as induced, and not as spins. Induced moments are by Hirshfeld's partitioning.", "All of one atom's couplings add up to: V +284, Co1 +303, Co2 +333, Co3 +264 meV. In such a sum each counts as positive where it favours this order. The model fades them out between 12 and 24 Å, and each sum is of the faded ones, though the chief couplings are given whole. In the model, parallel spins lie 263 meV per spin above this order, with the structure held.", "In the model this order is stable against every small turn, so no spiral, canting or other order lies lower.", "Pairs with the small moments of V carry 65% of the couplings. Such moments change their size as they turn, which the model leaves out, so the temperatures are rough. In a ferrimagnet the Curie–Weiss temperature describes only the susceptibility far above the transition, and says little about the transition itself.", "The magnons are from linear spin-wave theory without anisotropy. The higher magnons would be broadened by the electrons' spin flips.", "The response is on a k-mesh of 1,000 points, with a smearing of 0.1 eV.", "A metal's distant couplings converge slowly. In our test on 142 metals of up to 16 atoms, by the force theorem, a k-mesh 1.5 times as fine, with the couplings faded out by 36 Å, changed the mean-field temperature by a median 1%. It changed those stiffnesses and magnon speeds that we would give as values by a median 3%, and one in ten by over 14%, and it reversed the order's stability against small turns in 9 of the metals."]}, "run_times": {"this_property": ["r²SCAN single point (8 atoms, 144 k-points, spin-polarised, light settings): 11 s on 4 vCPUs (AMD EPYC).", "r²SCAN single point with exchange couplings (8 atoms, 1,000 k-points, spin-polarised): 4.3 min on 16 vCPUs (Intel Xeon).", "UppASD, classical Heisenberg Monte Carlo temperature scan with the model's ground state and spin waves (5 spins and 7,231 couplings per cell, supercells of some thousands of spins): 8.8 min on 4 vCPUs (AMD EPYC).", "Together these used 1.7 vCPU-hours."]}}